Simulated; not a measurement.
{"material": "amorphous SiO₂/largely crystalline HfO₂ with an oxide layer of 75% Sn and 25% C", "family": "dipole layers between amorphous silica and largely crystalline hafnia", "design": {"dopant": "C", "codopant": "Sn", "share": 75}, "added_cations_1e14_per_cm2": {"C": 1.81, "Sn": 5.44}, "method": "Learned potentials made this structure. NEP89 quenched the two films, and PET-MAD relaxed them, and then, with every mass set to 25 u, melted the middle of the stack at 5000 K, held it at 3200 K for 4.5 ps, cooled it to 1400 K in 9 ps and then to 100 K, and relaxed it. r²SCAN at 500 eV (PAW, Γ point, dipole correction) then relaxed it for up to 12 steps, towards 0.12 eV/Å. Atoms tagged 0 stayed where the potentials put them, and those tagged 2 moved as one body. The undoped stacks' and crystalline oxides' values were calculated beforehand in the DFT code, with the same PAW files. A threshold shift is the vacuum step of a blank, which is the same stack with a layer of HfO₂, less this stack's. In trials with C alone, no chain of bonds joined the silica to the hafnia in 12 of 16 cells. The shift of such a cell is that of two separate faces with the oxide between them, and not of a bonded gate stack. About half of the carbon was free CO₂.", "check_against_measurements": "This method missed its check: for six elements, differences between mean shifts were 0.32 V off, where 0.25 was allowed and predicting no change gives 0.44. That supports a large change's direction, and not its size. The other quantities are unchecked. No measured shift was compared for C. No measured shift was compared for Sn.", "limits": "There is no silicon channel, gate metal or fixed charge, and the layer was put at the interface by hand. The potentials have no explicit long-range electrostatics. PET-MAD's energies favour large dipoles more than r²SCAN's do, so it probably exaggerates differences between layers. The slab's free faces can set its gap. The melt's height is fixed by an assumed volume for each oxide, which the added thickness mostly repeats.", "note": "This is one small glass. Its step scatters from glass to glass by 0.6 to 1.2 V, depending on the layer, so only the mean of many is a prediction. A state's shares are as the DFT code divides it among the atoms, and another division would give other shares.", "zero_of_the_shifts": "The blank only adds HfO₂ to HfO₂, which should shift nothing, yet its vacuum step lies 0.26 ± 0.05 V from that of the stack with no layer, for an unknown cause. So the zero of these shifts is unsure by about that much, and those from the blank were mostly more negative than the measured ones. This layer's mean shift is negative from the blank and positive from the stack with no layer, so the calculation doesn't show which way it moves a threshold.", "threshold_shift_of_all_cells_V": {"mean": -0.036, "standard_error": 0.083, "cells": 109, "mean_from_the_stack_with_no_layer": 0.243}, "r2SCAN": {"vacuum_step_hafnia_less_silica_eV": -1.489, "slab_gap_eV": 3.302, "highest_filled_state_shares": {"O": 0.96, "Si": 0.0, "Hf": 0.04, "Sn": 0.0, "C": 0.0}, "lowest_empty_state_shares": {"O": 0.61, "Si": 0.01, "Hf": 0.06, "Sn": 0.32, "C": 0.01}, "threshold_shift_V": 0.463, "largest_force_left_eV_per_angstrom": 0.114, "dopants": {"C": {"effective_coordination_number": 2.0, "oxygen_bond_angstrom": 1.161, "share_of_its_oxygens_on_Si": 0.0, "share_of_its_oxygens_on_Hf": 0.0}, "Sn": {"effective_coordination_number": 4.43, "oxygen_bond_angstrom": 1.987, "share_of_its_oxygens_on_Si": 0.18, "share_of_its_oxygens_on_Hf": 0.59}}, "Si_O_Si_bridges": 46, "oxygens_on_one_Si": 4, "O_O_bonds": 0}, "structure_from_the_learned_potentials": {"cell_angstrom": [10.5, 10.5, 30.0], "elements": "O Si O Si O O O O O O Si O Si O O O O Si O Si O O O Si O O Si O O O O Si Si Si O O Si O Si O O O O O O O Si Si Si O Si O Si Si O Si O O O O Si O Si Si O O O O O O Si O O Hf O O O O O O O Hf O O Hf O O Hf Hf Hf Hf O O O O O Hf O O O O O Hf O Hf Hf Hf O Hf O Hf Hf O O O Hf O Hf Hf O O O O Hf O O O O O O Hf O O Hf O O Hf O O Hf Hf O O O O O O Sn Sn Sn O O O O O C Sn Sn C O O O Sn O O O O O", "tags": "100011000101101101011011100110011111000111001110001001111000010000000100112112122211122211122211212112212121122112112112212212222112221121122211111111111111111111111111", "positions_angstrom": [[1.282, 3.307, 10.422], [8.499, 0.38, 6.607], [6.005, 5.307, 8.199], [9.253, 5.872, 7.142], [4.056, 2.903, 12.703], [7.217, 3.363, 9.726], [2.183, 1.842, 8.388], [8.112, 10.235, 8.05], [0.698, 2.908, 6.467], [6.932, 8.798, 9.352], [9.8, 2.844, 7.314], [8.942, 7.43, 10.833], [1.007, 1.989, 9.493], [5.594, 0.103, 7.581], [1.594, 4.212, 13.116], [8.664, 1.223, 11.062], [1.512, 9.627, 8.056], [5.558, 7.387, 11.451], [10.091, 1.973, 8.651], [7.873, 7.466, 9.603], [4.799, 3.943, 10.383], [7.318, 10.379, 5.595], [6.39, 0.884, 9.937], [5.282, 3.539, 11.931], [6.468, 2.423, 11.988], [7.854, 5.862, 6.31], [1.434, 7.113, 6.293], [10.386, 10.188, 12.661], [4.876, 8.912, 11.303], [1.994, 0.681, 6.027], [9.397, 4.352, 7.681], [0.777, 8.828, 13.086], [10.146, 0.993, 11.695], [0.651, 3.786, 11.865], [0.092, 7.424, 12.731], [4.014, 6.74, 11.546], [5.011, 2.874, 6.392], [5.503, 6.865, 6.092], [4.252, 7.87, 6.1], [6.275, 7.347, 12.906], [2.306, 8.797, 12.513], [0.776, 0.774, 10.541], [9.069, 6.907, 8.406], [4.816, 9.271, 5.384], [6.576, 6.676, 10.368], [2.6, 8.406, 10.015], [6.853, 5.91, 13.389], [2.5, 8.381, 8.448], [2.096, 2.129, 6.783], [8.59, 2.023, 6.585], [3.359, 8.255, 11.411], [5.71, 4.23, 5.811], [5.738, 3.947, 9.076], [9.54, 6.452, 11.985], [8.413, 5.859, 12.982], [7.292, 2.015, 10.67], [10.283, 5.1, 11.469], [1.685, 7.072, 7.912], [0.053, 6.23, 6.174], [9.991, 10.393, 6.301], [1.025, 9.971, 6.526], [5.921, 4.835, 12.626], [6.66, 10.376, 8.762], [6.28, 5.552, 6.598], [3.852, 8.416, 7.566], [5.303, 1.534, 5.51], [3.381, 3.003, 6.358], [5.571, 2.79, 7.937], [1.128, 8.597, 5.698], [10.41, 2.425, 12.436], [5.718, 0.02, 5.958], [2.946, 6.941, 5.607], [1.198, 0.262, 20.94], [8.238, 9.426, 19.101], [6.404, 9.341, 22.796], [1.428, 0.269, 17.096], [8.208, 7.964, 20.631], [6.401, 4.094, 22.798], [7.05, 2.507, 15.903], [8.154, 3.768, 24.608], [8.153, 9.02, 24.609], [4.651, 5.209, 23.091], [3.702, 2.907, 15.831], [9.665, 1.586, 15.41], [9.804, 1.552, 20.454], [9.902, 9.342, 22.793], [1.16, 1.326, 24.556], [8.152, 10.457, 23.083], [9.537, 3.023, 16.749], [2.899, 1.666, 20.505], [8.12, 4.264, 19.314], [9.905, 1.368, 22.602], [4.654, 1.326, 24.555], [2.9, 4.096, 22.798], [4.639, 2.807, 20.656], [9.967, 0.154, 19.082], [4.654, 10.456, 23.084], [2.961, 0.334, 19.024], [1.151, 3.766, 24.616], [2.921, 8.318, 18.927], [9.952, 5.259, 19.091], [6.403, 6.619, 22.606], [2.902, 7.872, 24.188], [8.205, 5.498, 20.975], [2.902, 2.619, 24.183], [4.652, 4.336, 19.149], [9.903, 2.622, 24.184], [3.074, 2.872, 18.65], [1.165, 9.47, 19.268], [1.148, 9.019, 24.61], [1.152, 5.207, 23.091], [9.954, 6.843, 20.457], [7.956, 10.267, 17.226], [2.905, 1.372, 22.596], [8.143, 0.211, 20.884], [2.886, 6.882, 20.492], [4.648, 3.766, 24.612], [6.423, 6.942, 20.499], [4.637, 9.431, 19.34], [9.906, 4.091, 22.797], [8.146, 1.329, 24.553], [1.207, 5.496, 20.932], [1.159, 6.579, 24.56], [1.151, 10.458, 23.083], [1.159, 8.043, 20.752], [2.907, 6.622, 22.604], [2.901, 9.347, 22.801], [9.902, 6.618, 22.606], [8.154, 6.578, 24.562], [6.37, 2.881, 18.657], [6.36, 1.697, 20.55], [6.401, 1.369, 22.597], [4.654, 9.016, 24.609], [6.404, 7.87, 24.188], [0.842, 3.649, 17.124], [8.088, 2.802, 20.769], [9.903, 7.874, 24.185], [4.608, 5.518, 20.896], [1.057, 2.734, 20.298], [6.401, 2.621, 24.181], [8.155, 5.208, 23.088], [4.653, 6.576, 24.566], [2.081, 1.217, 14.506], [4.613, 0.24, 20.972], [6.314, 0.32, 19.113], [3.33, 6.002, 14.818], [6.332, 8.341, 18.964], [3.047, 1.489, 17.111], [1.254, 4.285, 19.019], [0.567, 0.285, 15.307], [6.464, 5.44, 19.144], [4.703, 0.374, 17.02], [8.247, 4.534, 17.131], [0.804, 8.958, 14.707], [4.816, 4.868, 17.213], [8.177, 7.894, 15.942], [6.416, 4.351, 16.339], [6.537, 1.103, 17.219], [3.756, 6.91, 15.39], [10.014, 8.219, 18.848], [4.634, 8.034, 20.805], [4.176, 7.849, 15.937], [2.764, 3.008, 14.128], [2.866, 5.472, 18.964], [8.036, 7.407, 16.984], [8.34, 8.366, 14.896], [6.683, 5.691, 14.958], [9.27, 2.566, 18.615]]}, "structure_after_r2SCAN": {"cell_angstrom": [10.5, 10.5, 30.0], "elements": "O Si O Si O O O O O O Si O Si O O O O Si O Si O O O Si O O Si O O O O Si Si Si O O Si O Si O O O O O O O Si Si Si O Si O Si Si O Si O O O O Si O Si Si O O O O O O Si O O Hf O O O O O O O Hf O O Hf O O Hf Hf Hf Hf O O O O O Hf O O O O O Hf O Hf Hf Hf O Hf O Hf Hf O O O Hf O Hf Hf O O O O Hf O O O O O O Hf O O Hf O O Hf O O Hf Hf O O O O O O Sn Sn Sn O O O O O C Sn Sn C O O O Sn O O O O O", "tags": "100011000101101101011011100110011111000111001110001001111000010000000100112112122211122211122211212112212121122112112112212212222112221121122211111111111111111111111111", "positions_angstrom": [[1.226, 3.467, 10.292], [8.499, 0.38, 6.607], [6.005, 5.307, 8.199], [9.253, 5.872, 7.142], [4.303, 3.114, 12.898], [7.238, 3.371, 9.668], [2.183, 1.842, 8.388], [8.112, 10.235, 8.05], [0.698, 2.908, 6.467], [6.931, 8.807, 9.339], [9.8, 2.844, 7.314], [8.982, 7.588, 10.831], [1.012, 2.069, 9.474], [5.594, 0.103, 7.581], [1.695, 4.342, 12.927], [8.705, 1.272, 11.014], [1.512, 9.627, 8.056], [5.599, 7.496, 11.417], [10.091, 1.973, 8.651], [7.91, 7.506, 9.606], [4.889, 4.021, 10.447], [7.318, 10.379, 5.595], [6.418, 0.9, 9.937], [5.458, 3.686, 11.989], [6.585, 2.516, 11.982], [7.854, 5.862, 6.31], [1.434, 7.113, 6.293], [10.384, 10.338, 12.636], [4.889, 8.999, 11.207], [1.994, 0.681, 6.027], [9.397, 4.352, 7.681], [0.836, 9.075, 13.122], [10.175, 1.137, 11.687], [0.65, 3.956, 11.752], [0.161, 7.652, 12.778], [4.068, 6.843, 11.621], [5.011, 2.874, 6.392], [5.503, 6.865, 6.092], [4.252, 7.87, 6.1], [6.365, 7.538, 12.846], [2.363, 8.964, 12.515], [0.854, 0.914, 10.584], [9.069, 6.907, 8.406], [4.816, 9.271, 5.384], [6.621, 6.712, 10.375], [2.594, 8.375, 10.02], [6.976, 6.143, 13.397], [2.5, 8.381, 8.448], [2.096, 2.129, 6.783], [8.59, 2.023, 6.585], [3.38, 8.342, 11.414], [5.71, 4.23, 5.811], [5.738, 3.947, 9.076], [9.635, 6.675, 12.006], [8.553, 6.115, 13.073], [7.331, 2.048, 10.638], [10.327, 5.319, 11.44], [1.685, 7.072, 7.912], [0.053, 6.23, 6.174], [9.991, 10.393, 6.301], [1.025, 9.971, 6.526], [6.163, 4.973, 12.648], [6.66, 10.376, 8.762], [6.28, 5.552, 6.598], [3.852, 8.416, 7.566], [5.303, 1.534, 5.51], [3.381, 3.003, 6.358], [5.571, 2.79, 7.937], [1.128, 8.597, 5.698], [10.368, 2.628, 12.342], [5.718, 0.02, 5.958], [2.946, 6.941, 5.607], [1.533, 0.909, 21.196], [8.568, 10.081, 19.369], [6.718, 10.025, 23.053], [1.881, 0.626, 17.166], [8.508, 8.633, 20.896], [6.715, 4.779, 23.054], [7.561, 3.092, 16.209], [8.468, 4.452, 24.865], [8.468, 9.704, 24.866], [4.966, 5.893, 23.348], [3.262, 3.238, 15.855], [10.303, 2.133, 15.708], [10.13, 2.213, 20.706], [10.216, 10.027, 23.05], [1.474, 2.01, 24.813], [8.466, 11.142, 23.34], [9.878, 3.559, 16.996], [3.212, 2.302, 20.764], [8.429, 4.904, 19.547], [10.22, 2.052, 22.859], [4.968, 2.01, 24.812], [3.214, 4.78, 23.055], [4.962, 3.463, 20.88], [10.32, 0.797, 19.331], [4.968, 11.14, 23.341], [3.234, 0.962, 19.253], [1.465, 4.45, 24.873], [3.263, 8.943, 19.208], [10.248, 5.91, 19.396], [6.717, 7.303, 22.863], [3.216, 8.556, 24.445], [8.46, 6.168, 21.206], [3.216, 3.304, 24.44], [4.972, 4.922, 19.355], [10.217, 3.306, 24.441], [3.373, 3.476, 18.899], [1.479, 10.078, 19.524], [1.462, 9.704, 24.867], [1.467, 5.891, 23.348], [10.242, 7.505, 20.721], [8.27, 10.875, 17.495], [3.219, 2.057, 22.853], [8.465, 0.886, 21.126], [3.228, 7.516, 20.746], [4.963, 4.45, 24.869], [6.734, 7.555, 20.733], [4.971, 10.052, 19.625], [10.22, 4.776, 23.054], [8.46, 2.014, 24.81], [1.543, 6.149, 21.175], [1.473, 7.263, 24.817], [1.466, 11.143, 23.34], [1.469, 8.678, 20.994], [3.221, 7.306, 22.86], [3.215, 10.031, 23.058], [10.216, 7.302, 22.863], [8.469, 7.262, 24.818], [6.749, 3.482, 18.943], [6.701, 2.348, 20.813], [6.715, 2.053, 22.854], [4.968, 9.7, 24.866], [6.718, 8.554, 24.445], [1.095, 4.31, 17.479], [8.416, 3.477, 21.047], [10.217, 8.559, 24.442], [4.948, 6.173, 21.128], [1.373, 3.393, 20.568], [6.715, 3.305, 24.438], [8.469, 5.892, 23.345], [4.967, 7.26, 24.822], [2.107, 1.264, 13.957], [4.902, 0.906, 21.219], [6.622, 0.943, 19.386], [3.425, 6.093, 14.802], [6.651, 8.956, 19.205], [3.298, 2.061, 17.417], [1.559, 4.962, 19.306], [0.969, 0.618, 15.405], [6.747, 6.075, 19.301], [5.041, 1.129, 17.233], [8.632, 5.184, 17.358], [0.872, 9.279, 14.747], [5.12, 5.043, 17.333], [8.202, 8.617, 15.852], [6.847, 4.952, 16.541], [6.887, 1.75, 17.512], [3.796, 6.97, 15.468], [10.3, 8.843, 19.098], [4.97, 8.691, 21.086], [4.155, 7.866, 16.111], [2.747, 3.096, 13.995], [3.215, 6.093, 19.206], [8.155, 8.02, 16.85], [8.258, 9.191, 14.845], [6.77, 6.079, 14.983], [9.553, 3.176, 18.879]]}, "run_times": ["melt and quench of 2 cells with the learned potential PET-MAD, 64 runs (168 atoms): 2,251 to 5,944 s each on 4 vCPUs (AMD EPYC, Intel Xeon).", "r²SCAN relaxation, 119 runs (168 atoms): 182 to 920 s each on 16 vCPUs (AMD EPYC, Intel Xeon).", "HSE06 single point, 4 runs (168 atoms): 528 to 928 s each on 16 vCPUs (AMD EPYC, Intel Xeon)."]}